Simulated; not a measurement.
{"step": "CH2CHCH2O* → CH2CHCH2* + O*", "face": "Rh(111)", "about": "Part of a network of reactions for the thermal atomic layer deposition of Rh on itself. The slab was cut from the crystal at rev-vdW-DF2's lattice (a = 3.811 Å), and is 6.6 Å thick, with its lowest 50% of atoms held. In rev-vdW-DF2's tests of this slab with Cl, CO and an adatom, a finer k-mesh than the energies' moved an energy of adsorption by up to 0.01 eV (0.6%), a wider cell (where the site was the same) by 0.04 eV (2.1%), and more held layers by 0.06 eV (3.0%), where the percentages are of those energies' mean size. The clean slab has no moment in rev-vdW-DF2, but r²SCAN+rVV10 has a magnetic state that is 3 meV an atom lower, which isn't used.", "method": "Plane-wave PAW DFT in our DFT code. rev-vdW-DF2 made the structures and vibrations, from starts that learned potentials proposed, and r²SCAN+rVV10, optB88-vdW and RPBE are single points on those structures. optB88-vdW is close kin to rev-vdW-DF2, so their agreement shows little, and RPBE has no dispersion, so it binds large fragments too weakly. A star marks what is adsorbed. Each fragment is alone in its cell on a clean face, where a film that grows is crowded and rough. Energies are electronic, with no zero-point energy unless they say so. The slab is Rh64, with its lowest 32 atoms held, in a cell of 1.01 nm² by 22.5 Å, with a dipole correction. Its k-mesh is 2×2 shifted for structures and 3×3 shifted for energies, which are extrapolated from a Gaussian smearing of 0.2 eV. Each energy had a search for lower electronic states. rev-vdW-DF2's also tested for a magnet, and the other methods have spin only where it found one. Wavenumbers are with the slab held still, so by the reduced mass the stretch of a bond to one of its atoms is too low, by up to about half where that atom is much the lighter. Reactants and products are each at their lowest found, and apart, from runs that aren't among those timed here. Atoms count as bonded within 1.22 times the sum of their covalent radii plus 0.1 Å, and hollows of different stacking aren't told apart.", "search": "The learned potential PET-MAD began 18 scans and 40 guesses with the bonds half made, and refined the lowest, which it also tried at 24 other places. Another learned potential climbed from 32 copies of the lowest tops. DFT tried 3 of the lowest paths, and a lower one may exist. Moves between sites and conformers are taken to be faster than the step. One calculator jumped between all these structures, which is the likely cause of any warning on its trajectory's energy.", "known_errors": ["Against 15 barriers of small molecules on Ru, Rh, Ir and NiAl, derived from measurements (three are those of functionals that match molecular beams, one of them RPBE), the mean absolute error was 0.41 eV (46% of the mean size) in rev-vdW-DF2, 0.50 (55%) in r²SCAN+rVV10, 0.35 (39%) in optB88-vdW and 0.16 (18%) in RPBE. On average rev-vdW-DF2 put the 7 from the gas 0.56 eV (77%) too low, the 5 splittings on the surface 0.29 eV (31%) too low and the 3 recombinations 0.28 eV (22%) too high. In rev-vdW-DF2, 29 differences between them of over 0.2 eV (0.87 on average) were 58% off, and 86% had the right sign. So rev-vdW-DF2 missed our pass mark (0.2 eV and 25%, with differences under 50% off and 85% right in sign). RPBE met it. Trends between faces are barely tested. No measured case had a halogen, a precursor or a large ligand, or was on Mo or a silicide.", "A random 162 steps were searched again on PET-MAD alone, about three times as hard and from another seed. In rev-vdW-DF2 its top was over 0.1 eV lower (about 14% of a typical barrier) in 24, and that much higher in 11. Only 10 of the lower ones were converged saddles that lead to the products, and those were at most 0.5 eV lower.", "As a test of the program alone, VASP made r²SCAN+rVV10 single points on the same structures for 1099 steps of smaller fragments without spin. Its barriers differed from our DFT code's by a mean 0.004 eV (0.6% of their mean size), and by at most 0.03."], "outcome": "The top is a saddle that was converged on DFT's forces, with a negative curvature along its mode. DFT relaxations from its two sides gave the structures before and after it. Those could stop at 0.05 eV/Å, so either may be a shelf and no true minimum.", "top_above_the_reactants_eV": {"rev-vdW-DF2": 0.71, "r²SCAN+rVV10": 0.82, "optB88-vdW": 0.67, "RPBE": 0.69, "range": "0.15 eV, 21% of their mean size (0.15 eV without RPBE)"}, "reaction_energy_eV": {"rev-vdW-DF2": -0.72, "r²SCAN+rVV10": -0.77, "optB88-vdW": -0.72, "RPBE": -0.71, "range": "0.06 eV, 8% of their mean size (0.05 eV without RPBE)", "signs": "agree"}, "rates": {"about": "By transition-state theory, at kT/h over the highest in free energy of the top and the two sides, with no tunnelling, diffusion or count of equivalent paths. Where two fragments meet, a constant is per site, and is to be multiplied by both coverages. The adsorbate's atoms vibrate harmonically on a rigid slab, with imaginary modes and those under 50 cm⁻¹ raised to that, which understates the entropy of what is loosely bound.", "°C": [200, 300, 400], "forward": {"rev-vdW-DF2_zero_point_change_to_the_top_eV": -0.08, "rev-vdW-DF2_prefactor_over_the_top_at_300_°C_per_s": "1.4e+13", "log10_rate_constant_per_s": {"rev-vdW-DF2": [6.3, 7.6, 8.5], "r²SCAN+rVV10": [5.1, 6.6, 7.6], "optB88-vdW": [6.7, 7.9, 8.8], "RPBE": [6.6, 7.8, 8.6], "range": [1.6, 1.3, 1.2], "range_without_RPBE": [1.6, 1.3, 1.2]}}, "backward": {"rev-vdW-DF2_zero_point_change_to_the_top_eV": -0.01, "rev-vdW-DF2_prefactor_over_the_top_at_300_°C_per_s": "8.5e+12", "log10_rate_constant_per_s": {"rev-vdW-DF2": [-2.3, 0.4, 2.3], "r²SCAN+rVV10": [-4.0, -1.0, 1.1], "optB88-vdW": [-1.8, 0.8, 2.6], "RPBE": [-1.9, 0.7, 2.6], "range": [2.2, 1.8, 1.5], "range_without_RPBE": [2.2, 1.8, 1.5]}}}, "in_rev-vdW-DF2": {"apart": {"CH2CHCH2O*": "C to 1 Rh (×2); O to 2 Rh", "CH2CHCH2*": "C to 1 Rh (×3)", "O*": "O to 3 Rh"}, "along_the_path": {"before": {"eV_against_the_top_on_the_structures_mesh": -0.69, "parting_C6–O9_Å": 1.44, "bonded": "C to 1 Rh (×2); O to 2 Rh"}, "top": {"eV_against_the_top_on_the_structures_mesh": 0.0, "parting_C6–O9_Å": 2.04, "bonded": "C to 1 Rh (×2); O to 3 Rh"}, "after": {"eV_against_the_top_on_the_structures_mesh": -1.47, "parting_C6–O9_Å": 3.21, "bonded": "C to 1 Rh (×3); O to 3 Rh"}}, "at_the_top": {"bonds_to_the_slab_Å": {"C1–Rh(s)": [2.14], "C4–Rh(s)": [2.29], "O9–Rh(s)": [2.04, 2.04, 2.1]}, "own_bonds_Å": {"C1–H2": 1.1, "C1–H3": 1.1, "C1–C4": 1.44, "C4–H5": 1.09, "C4–C6": 1.41, "C6–H7": 1.09, "C6–H8": 1.09}, "bader_charge_e": -0.6, "bader_charges_e": {"C1": -0.11, "H2": 0.03, "H3": 0.05, "C4": -0.06, "H5": 0.04, "C6": 0.08, "H7": 0.06, "H8": 0.07, "O9": -0.77}, "work_function_eV": {"clean": 5.43, "with_it": 4.67}, "d_band_centre_of_the_bonded_atoms_when_clean_eV": -1.77, "largest_move_of_a_slab_atom_Å": 0.26, "wavenumbers_cm-1": "366i 71 91 114 244 311 366 389 422 451 711 725 892 930 946 952 991 1166 1202 1358 1420 1448 2971 3031 3049 3054 3152", "structure_Å": "C1 0.00 0.00 2.21; H2 0.30 1.03 2.45; H3 0.77 -0.74 2.45; C4 -1.37 -0.36 2.48; H5 -1.62 -1.42 2.60; C6 -2.33 0.57 2.92; H7 -2.03 1.60 3.13; H8 -3.23 0.22 3.42; O9 -3.46 1.25 1.36; Rh(s) -0.81 -0.26 0.25; Rh(s) -2.18 2.10 0.02; Rh(s) -3.54 -0.28 0.02; Rh(s) -4.90 2.08 0.08"}}, "run_times": ["a search for a fragment's poses with the learned potential PET-MAD (73 atoms): 207 s on 16 vCPUs (AMD EPYC).", "a search for a step's saddles with the learned potential PET-MAD (73 atoms): 772 s on 16 vCPUs (AMD EPYC).", "rev-vdW-DF2 search for a saddle and its ends in our DFT code, with the learned potential PET-MAD choosing the steps (73 atoms): 590 s on 16 vCPUs (AMD EPYC).", "rev-vdW-DF2 relaxation of a slab in our DFT code (64 atoms): 27 s on 16 vCPUs (AMD EPYC).", "rev-vdW-DF2 single point on a slab in our DFT code, with a search for lower electronic states, 3 runs (64 to 73 atoms): 21 to 254 s each on 16 vCPUs (AMD EPYC).", "r²SCAN+rVV10 single point on a slab in our DFT code, with a search for lower electronic states, 2 runs (64 to 73 atoms): 103 to 198 s each on 16 vCPUs (AMD EPYC).", "optB88-vdW single point on a slab in our DFT code, with a search for lower electronic states, 2 runs (64 to 73 atoms): 43 to 54 s each on 16 vCPUs (AMD EPYC).", "RPBE single point on a slab in our DFT code, with a search for lower electronic states, 2 runs (64 to 73 atoms): 26 to 43 s each on 16 vCPUs (AMD EPYC).", "searches for saddles and their ends with a learned potential, and not DFT (73 atoms): 14 s on one shared H100.", "rev-vdW-DF2 force constants of an adsorbate by finite differences in our DFT code, 2 runs (73 atoms): 336 to 392 s each on 16 vCPUs (AMD EPYC)."]}